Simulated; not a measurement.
{"formula": "ZnInAlSe4", "space_group": "I-4", "property": "relaxed structure and formation energy", "method": {"name": "r²SCAN+rVV10", "program": "dft", "known_error": "On compounds with a large volume per atom in our tests, it missed measured formation enthalpies by 0.06 eV per atom and volumes by 1.7% on average. Its competing phases and elements may have used any of our builds. Put on one zero, their energies agreed within 0.13 meV per atom in nine of ten, but about one magnetic run in fifty ended in another state."}, "notes": ["A learned potential took the relaxation's first steps, and DFT finished it. No distortion of lower symmetry was looked for, except any that an order of spins or orbitals brings, so the crystal may be unstable against one.", "The hull is built from a list of measured and predicted phases of these elements, in the same method. Most of those were relaxed by a learned potential and then loosely by DFT, which in a few left the potential's cell as it was.", "The formation energy is relative to hcp Zn, fcc In, fcc Al and trigonal Se.", "Our list of phases has no other structure of this formula, so none was compared.", "The gap in r²SCAN+rVV10 is typically 20 to 30% too narrow, by our tests."], "structure": {"cell": {"a": 5.711, "c": 10.931}, "sites": [["Zn", "2a", 0, 0, 0], ["In", "2b", 0, 0, 0.5], ["Al", "2c", 0, 0.5, 0.25], ["Se", "8g", 0.2337, 0.2449, 0.8614]], "relaxed_in": "r²SCAN+rVV10", "before_relaxation": {"source": "a calculated one, made by putting other elements into a structure from the Materials Project or the Crystallography Open Database and relaxing it with the learned potential PET-OMat", "space_group": "I-4", "cell": {"a": 5.839, "c": 11.038}, "sites": [["Zn", "2a", 0, 0, 0], ["In", "2b", 0, 0, 0.5], ["Al", "2c", 0, 0.5, 0.25], ["Se", "8g", 0.237, 0.2428, 0.8617]]}}, "values": {"formation_energy_eV_per_atom": -0.857, "energy_above_hull_meV_per_atom": 0, "cohesive_energy_eV_per_atom": 3.55, "band_gap_eV": 1.97, "gap_is_direct": true, "least_direct_gap_eV": 1.97, "density_g_per_cm3": 4.87, "volume_Å3_per_atom": 25.46, "magnetic_order": "none", "dimensions_of_bonding": 3, "is_polar": false, "nearest_neighbours_Å": {"Al–Se": 2.4, "Zn–Se": 2.46, "In–Se": 2.59}, "neighbours": {"Zn": "4 Se at 2.46 Å [ZnSe₄ tetrahedron, angles 104 to 112°]", "In": "4 Se at 2.59 Å [InSe₄ tetrahedron]", "Al": "4 Se at 2.40 Å [AlSe₄ tetrahedron, angles 105 to 119°]", "Se": "1 Al at 2.40 Å, 1 Zn at 2.46 Å and 1 In at 2.59 Å"}, "shortest_distances_of_other_pairs_Å": {"Zn–Al": 3.95, "In–Al": 3.95}, "lowest_mixture_of_other_formulas": [{"formula": "ZnAl2Se4", "space_group": "I-4", "share_of_atoms": 0.5, "formation_energy_eV_per_atom": -0.976, "structure_is_from": "the Materials Project"}, {"formula": "ZnIn2Se4", "space_group": "I-4", "share_of_atoms": 0.5, "formation_energy_eV_per_atom": -0.737, "structure_is_from": "the Materials Project"}], "energy_above_that_mixture_meV_per_atom": -1}, "notes_on_the_results": {"notes": ["Through its 4 Se, Zn shares corners with 4 In and 4 Al. Through its 4 Se, In shares corners with 4 Zn and 4 Al. Through its 4 Se, Al shares corners with 4 Zn and 4 In.", "No moments survive from a start with parallel spins.", "The band gap is direct, at Γ."]}, "run_times": {"relaxation_and_ground_state": ["The learned potential PET-MAD, first guess at the structure, which DFT may not use (7 atoms): 10 s on 4 vCPUs (AMD EPYC).", "r²SCAN+rVV10 single point, 2 runs (7 atoms): 8 s (4×4×4 k-mesh, spin-polarised) and 14 s (245 k-points) on 4 vCPUs (Intel Xeon).", "r²SCAN+rVV10 relaxation (7 atoms, 4×4×4 k-mesh, 5 steps): 14 s on 4 vCPUs (Intel Xeon 6975P-C).", "r²SCAN+rVV10 single point with band energies, 2 runs (7 atoms, 4×4×4 k-mesh): 9 s (bands at 62 k-points) and 9 s (bands at 9 k-points) on 4 vCPUs.", "Together these used 4.3 vCPU-minutes."]}}